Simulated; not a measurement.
{"material": "PbSnO₃/BaZr₀.₅Ge₀.₅O₃ on PbSnO₃(001)", "family": "junctions of perovskite oxides", "design": {"substrate": "PbSnO3", "face": "001", "first": "PbSnO3", "second": "BaZr0.5Ge0.5O3"}, "junction": "PbSnO₃/BaZr₀.₅Ge₀.₅O₃ on PbSnO₃(001)", "structure": "perovskite", "substrate": "PbSnO₃", "face": "(001)", "method": {"program": "dft", "version": "0.2.0 for most permittivities and relaxations of superlattices", "settings": "PAW at 520 eV. Each layer is relaxed in r²SCAN as a strained bulk crystal. Its band edges are those of a dielectric-dependent hybrid, which is PBE0 with its share of exact exchange set once to the inverse of the layer's electronic permittivity in r²SCAN. r²SCAN adds the shifts from a finer k-mesh and from spin–orbit coupling. The potentials at the atoms of an r²SCAN superlattice line up the two layers, whose middles are held while the interfaces relax, and the barriers are the mean of its two interfaces'."}, "check_against_measurements": {"summary": "The barrier for holes was compared with five measured junctions (Schafranek et al., 2011; Treske et al., 2015; Baniecki et al., 2017; Kim et al., 2019; Hoffmann et al., 2026), which are too few for a verdict. Two of the five are photoemission values that their authors think 0.3 and 0.4 eV too small, and two more junctions were left out since laboratories disagree. Its mean error was 0.58 eV in a value, more than the measured values' mean size of 0.34 eV, and 0.43 eV in a change between two junctions, which beats predicting no change (0.73 eV) only through one of the five. Two barriers calculated as 1.1 eV were measured as 0.16 and 0.30 eV, and one calculated as −0.54 eV as 0.15 eV. HSE06, which hadn't been chosen beforehand, did better on the same five, with 0.37 eV in a value and 0.16 eV in a change. The barrier for electrons did worse than predicting no change, with a mean error of 1.2 eV on six junctions, whose values were derived from valence offsets and gaps, or from tunnelling fits that their authors call underestimates (Kim et al., 2017 and 2019; Cho et al., 2021). Alloys and the gaps are unchecked.", "properties": {"barrier for holes": {"bar": "missed, with too few cases, an error in a change of 0.43 eV, against a bar of 0.35 and 0.73 for predicting no change, and an error in a value of 0.58 eV, against a bar of 0.17", "least_change_taken_as_resolved": "0.75 eV"}}, "failed": {"barrier for electrons": "an error in a change of 0.83 eV, against a bar of 0.13 and 0.27 for predicting no change"}}, "warnings": "An alloy is one small ordered cell, the interfaces are undoped, and the atoms don't vibrate. Whether a layer could be grown, or would relax its strain, separate or take another structure, is untested. Each bulk layer keeps a centre of inversion, so a ferroelectric is calculated unpolarised. The superlattice's free planes can polarise. In five junctions with a titanate, barring their moves in the plane changed the r²SCAN line-up by up to 0.05 eV. Relaxed in the DFT code's r²SCAN, eleven alloys' lattice constants lay from 0.1% below to 0.8% above the interpolated ones, so an alloy's strains can be out by that much. Two B cations in equal amounts are in rock-salt order, whose gap may be far from a random alloy's. The layers share an AO plane at one interface and a BO₂ plane at the other, and the barriers are the mean of the two. Those planes leave no charge even where the cations' valences differ, so any electron gas is left out.", "definitions": "The barrier for electrons is the second layer's conduction edge less the first's, and that for holes is the first's valence edge less the second's. Of the four methods, the last is the result, and the only one that the check against measurements speaks of. The substrate only sets the lattice in the plane. Strain is positive under tension, against a lattice that in an alloy is interpolated linearly between calculated ones.", "barriers_from_the_first_layer_into_the_second_eV": {"r²SCAN": {"electrons": 1.865, "holes": 0.308}, "HSE06": {"electrons": 2.049, "holes": 0.543}, "dielectric-dependent hybrid": {"electrons": 2.177, "holes": 0.756}, "that hybrid with spin–orbit coupling": {"electrons": 2.21, "holes": 0.737}}, "calculated_alignment": "straddling (type I)", "layers": [{"material": "PbSnO₃", "is_an_ordered_model_of_an_alloy": false, "strains_along_the_cell_vectors_in_the_plane_percent": [0.0, 0.0], "principal_strains_in_the_plane_percent": [0.0, 0.0], "strain_along_the_growth_percent": -0.24, "mean_bonds_A": {"Sn–O": 2.066}, "mean_B_O_B_angles_degrees": {"in the plane": 160.4, "across the plane": 159.3}, "electronic_permittivity_r2scan": 5.58, "share_of_exact_exchange": 0.179, "orbitals_of_the_edges_r2scan": {"valence": {"O 2p": 0.794, "Pb 6s": 0.194, "Pb 6p": 0.005}, "conduction": {"O 2s": 0.125, "O 2p": 0.263, "Sn 5s": 0.56, "Pb 6s": 0.045, "Pb 6p": 0.006}}, "gap_eV": {"r²SCAN": 2.191, "HSE06": 2.878, "dielectric-dependent hybrid": 3.022, "that hybrid with spin–orbit coupling": 3.003}, "structure_before_relaxing_A": {"symbols": ["O", "O", "O", "O", "O", "O", "O", "O", "O", "O", "O", "O", "Sn", "Sn", "Sn", "Sn", "Pb", "Pb", "Pb", "Pb"], "cell": [[5.759, 0.0, 0.0], [0.0, 5.759, 0.0], [0.0, 0.0, 8.144]], "positions": [[1.295775, 1.583725, -0.203611], [4.175275, 1.295775, 0.203611], [1.583725, 4.463225, -0.203611], [4.463225, 4.175275, 0.203611], [0.287934, 0.0, 2.036], [2.591566, 2.8795, 2.036], [1.295775, 1.583725, 4.275611], [4.175275, 1.295775, 3.868389], [1.583725, 4.463225, 4.275611], [4.463225, 4.175275, 3.868389], [-0.287934, 0.0, 6.108], [3.167434, 2.8795, 6.108], [0.0, 0.0, 0.0], [2.8795, 2.8795, 0.0], [0.0, 0.0, 4.072], [2.8795, 2.8795, 4.072], [2.8795, 0.0, 2.036], [0.0, 2.8795, 2.036], [2.8795, 0.0, 6.108], [0.0, 2.8795, 6.108]]}, "structure_after_relaxing_A": {"symbols": ["O", "O", "O", "O", "O", "O", "O", "O", "O", "O", "O", "O", "Sn", "Sn", "Sn", "Sn", "Pb", "Pb", "Pb", "Pb"], "cell": [[5.759, 0.0, 0.0], [0.0, 5.759, 0.0], [0.0, 0.0, 8.124748]], "positions": [[1.300225, 1.57681, 7.831419], [4.179725, 1.30269, 0.293329], [1.579275, 4.45631, 7.831419], [4.458775, 4.18219, 0.293329], [0.369822, 0.029134, 2.031187], [2.509678, 2.908634, 2.031187], [1.300225, 1.57681, 4.355703], [4.179725, 1.30269, 3.769045], [1.579275, 4.45631, 4.355703], [4.458775, 4.18219, 3.769045], [5.389178, -0.029134, 6.093561], [3.249322, 2.850366, 6.093561], [0.0, -0.0, 0.0], [2.8795, 2.8795, 0.0], [0.0, -0.0, 4.062374], [2.8795, 2.8795, 4.062374], [2.92934, -0.06949, 2.031187], [-0.04984, 2.81001, 2.031187], [2.82966, 0.06949, 6.093561], [0.04984, 2.94899, 6.093561]]}}, {"material": "BaZr₀.₅Ge₀.₅O₃", "is_an_ordered_model_of_an_alloy": true, "strains_along_the_cell_vectors_in_the_plane_percent": [0.26, 0.26], "principal_strains_in_the_plane_percent": [0.26, 0.26], "strain_along_the_growth_percent": -0.97, "mean_bonds_A": {"Zr–O": 2.114, "Ge–O": 1.942}, "mean_B_O_B_angles_degrees": {"in the plane": 180.0, "across the plane": 180.0}, "electronic_permittivity_r2scan": 4.47, "share_of_exact_exchange": 0.224, "orbitals_of_the_edges_r2scan": {"valence": {"O 2p": 1.0}, "conduction": {"O 2s": 0.177, "O 2p": 0.125, "Zr 5s": 0.015, "Zr 4d": 0.318, "Ge 4s": 0.36}}, "gap_eV": {"r²SCAN": 4.365, "HSE06": 5.469, "dielectric-dependent hybrid": 5.955, "that hybrid with spin–orbit coupling": 5.95}, "structure_before_relaxing_A": {"symbols": ["O", "O", "O", "O", "O", "O", "O", "O", "O", "O", "O", "O", "Zr", "Ge", "Ge", "Zr", "Ba", "Ba", "Ba", "Ba"], "cell": [[5.759, 0.0, 0.0], [0.0, 5.759, 0.0], [0.0, 0.0, 8.110299]], "positions": [[1.295775, 1.583725, -0.202764], [4.175275, 1.295775, 0.202764], [1.583725, 4.463225, -0.202764], [4.463225, 4.175275, 0.202764], [0.287941, 0.0, 2.027575], [2.591559, 2.8795, 2.027575], [1.295775, 1.583725, 4.257913], [4.175275, 1.295775, 3.852386], [1.583725, 4.463225, 4.257913], [4.463225, 4.175275, 3.852386], [-0.287941, 0.0, 6.082724], [3.167441, 2.8795, 6.082724], [0.0, 0.0, 0.0], [2.8795, 2.8795, 0.0], [0.0, 0.0, 4.055149], [2.8795, 2.8795, 4.055149], [2.8795, 0.0, 2.027575], [0.0, 2.8795, 2.027575], [2.8795, 0.0, 6.082724], [0.0, 2.8795, 6.082724]]}, "structure_after_relaxing_A": {"symbols": ["O", "O", "O", "O", "O", "O", "O", "O", "O", "O", "O", "O", "Zr", "Ge", "Ge", "Zr", "Ba", "Ba", "Ba", "Ba"], "cell": [[5.759, 0.0, 0.0], [0.0, 5.759, 0.0], [-9.1e-05, 0.0, 8.044038]], "positions": [[1.498643, 1.498724, 8.044022], [4.260274, 1.498721, 2.7e-05], [1.498635, 4.260279, 8.044012], [4.260266, 4.260276, 1.7e-05], [0.0, 6e-06, 2.101582], [2.879454, 2.879506, 1.920437], [1.380729, 1.380779, 4.022046], [4.378188, 1.380776, 4.022003], [1.380721, 4.378224, 4.022036], [4.378181, 4.378221, 4.021992], [5.758909, -6e-06, 5.942456], [2.879455, 2.879494, 6.123602], [0.0, 0.0, 0.0], [2.8795, 2.8795, 0.0], [-4.5e-05, 0.0, 4.022019], [2.879455, 2.8795, 4.022019], [2.879481, -3e-06, 2.011018], [-2.6e-05, 2.879497, 2.011001], [2.879429, 3e-06, 6.03302], [-6.5e-05, 2.879503, 6.033038]]}}], "superlattice": {"thicknesses_A": {"BaZr₀.₅Ge₀.₅O₃": 22.1, "PbSnO₃": 26.4}, "atoms_held": [1, 3, 6, 8, 11, 14, 17, 20, 23, 26, 29, 31, 34, 36, 39, 42, 45, 48, 51, 53, 56, 59, 63, 66, 70, 73, 76, 79, 82, 85, 89, 92, 95, 98, 102, 105, 108, 111, 115, 118], "structure_before_relaxing_A": {"symbols": ["O", "O", "O", "O", "O", "O", "O", "O", "O", "O", "O", "O", "O", "O", "O", "O", "O", "O", "O", "O", "O", "O", "O", "O", "O", "O", "O", "O", "O", "O", "O", "O", "O", "Zr", "Zr", "Zr", "Ge", "Ge", "Ge", "Ge", "Ge", "Zr", "Zr", "Zr", "Ba", "Ba", "Ba", "Ba", "Ba", "Ba", "Ba", "Ba", "Ba", "Ba", "Ba", "O", "O", "O", "O", "O", "O", "O", "O", "O", "O", "O", "O", "O", "O", "O", "O", "O", "O", "O", "O", "O", "O", "O", "O", "O", "O", "O", "O", "O", "O", "O", "O", "O", "O", "O", "O", "O", "O", "O", "Sn", "Sn", "Sn", "Sn", "Sn", "Sn", "Sn", "Sn", "Sn", "Sn", "Sn", "Sn", "Sn", "Pb", "Pb", "Pb", "Pb", "Pb", "Pb", "Pb", "Pb", "Pb", "Pb", "Pb", "Pb", "Pb"], "cell": [[5.759, 0.0, 0.0], [0.0, 5.759, 0.0], [-0.00025, 0.0, 48.526536]], "positions": [[1.498484, 1.498724, 48.526519], [1.498643, 1.498724, 8.044022], [1.498552, 1.498724, 16.08806], [4.260183, 1.498721, 8.044065], [4.260092, 1.498721, 16.088103], [1.498476, 4.260279, 48.526509], [1.498635, 4.260279, 8.044012], [1.498544, 4.260279, 16.08805], [4.260175, 4.260276, 8.044055], [4.260084, 4.260276, 16.088093], [-0.0, 6e-06, 2.101582], [5.758909, 6e-06, 10.14562], [5.758818, 6e-06, 18.189658], [2.879454, 2.879506, 1.920437], [2.879363, 2.879506, 9.964475], [2.879272, 2.879506, 18.008513], [1.380729, 1.380779, 4.022046], [1.380638, 1.380779, 12.066084], [1.380547, 1.380779, 20.110122], [4.378188, 1.380776, 4.022003], [4.378097, 1.380776, 12.066041], [4.378006, 1.380776, 20.110079], [1.380721, 4.378224, 4.022036], [1.38063, 4.378224, 12.066074], [1.380539, 4.378224, 20.110112], [4.378181, 4.378221, 4.021992], [4.37809, 4.378221, 12.06603], [4.377999, 4.378221, 20.110068], [5.758909, 5.758994, 5.942456], [5.758818, 5.758994, 13.986494], [2.879455, 2.879494, 6.123602], [2.879364, 2.879494, 14.16764], [2.879273, 2.879494, 22.211678], [-0.0, 0.0, -0.0], [5.758909, 0.0, 8.044038], [5.758818, 0.0, 16.088076], [2.879409, 2.8795, 8.044038], [2.879318, 2.8795, 16.088076], [5.758955, 0.0, 4.022019], [5.758864, 0.0, 12.066057], [5.758773, 0.0, 20.110095], [2.879455, 2.8795, 4.022019], [2.879364, 2.8795, 12.066057], [2.879273, 2.8795, 20.110095], [2.879481, 5.758997, 2.011018], [2.87939, 5.758997, 10.055056], [2.879299, 5.758997, 18.099094], [5.758974, 2.879497, 2.011001], [5.758883, 2.879497, 10.055039], [5.758792, 2.879497, 18.099077], [2.879429, 3e-06, 6.03302], [2.879338, 3e-06, 14.077058], [5.758935, 2.879503, 6.033038], [5.758844, 2.879503, 14.077076], [5.758753, 2.879503, 22.121114], [1.299975, 1.57681, 23.858962], [1.299975, 1.57681, 31.98371], [1.299975, 1.57681, 40.108458], [4.179475, 1.30269, 24.44562], [4.179475, 1.30269, 32.570368], [4.179475, 1.30269, 40.695116], [4.179725, 1.30269, 0.293329], [1.579025, 4.45631, 23.858962], [1.579025, 4.45631, 31.98371], [1.579025, 4.45631, 40.108458], [4.458525, 4.18219, 24.44562], [4.458525, 4.18219, 32.570368], [4.458525, 4.18219, 40.695116], [4.458775, 4.18219, 0.293329], [0.369572, 0.029134, 26.183478], [0.369572, 0.029134, 34.308226], [0.369572, 0.029134, 42.432974], [2.509428, 2.908634, 26.183478], [2.509428, 2.908634, 34.308226], [2.509428, 2.908634, 42.432974], [1.299975, 1.57681, 28.507994], [1.299975, 1.57681, 36.632742], [1.299975, 1.57681, 44.75749], [4.179475, 1.30269, 27.921337], [4.179475, 1.30269, 36.046085], [4.179475, 1.30269, 44.170832], [1.579025, 4.45631, 28.507994], [1.579025, 4.45631, 36.632742], [1.579025, 4.45631, 44.75749], [4.458525, 4.18219, 27.921337], [4.458525, 4.18219, 36.046085], [4.458525, 4.18219, 44.170832], [5.388928, 5.729866, 22.121104], [5.388928, 5.729866, 30.245852], [5.388928, 5.729866, 38.3706], [5.388928, 5.729866, 46.495349], [3.249072, 2.850366, 30.245852], [3.249072, 2.850366, 38.3706], [3.249072, 2.850366, 46.495349], [5.75875, 0.0, 24.152291], [5.75875, 0.0, 32.27704], [5.75875, 0.0, 40.401788], [2.87925, 2.8795, 24.152291], [2.87925, 2.8795, 32.27704], [2.87925, 2.8795, 40.401788], [2.8795, 2.8795, -0.0], [5.75875, 0.0, 28.214666], [5.75875, 0.0, 36.339414], [5.75875, 0.0, 44.464161], [2.87925, 2.8795, 28.214666], [2.87925, 2.8795, 36.339414], [2.87925, 2.8795, 44.464161], [2.92909, 5.68951, 26.183478], [2.92909, 5.68951, 34.308226], [2.92909, 5.68951, 42.432974], [5.70891, 2.81001, 26.183478], [5.70891, 2.81001, 34.308226], [5.70891, 2.81001, 42.432974], [2.82941, 0.06949, 22.121104], [2.82941, 0.06949, 30.245852], [2.82941, 0.06949, 38.3706], [2.82941, 0.06949, 46.495349], [0.04959, 2.94899, 30.245852], [0.04959, 2.94899, 38.3706], [0.04959, 2.94899, 46.495349]]}, "structure_after_relaxing_A": {"symbols": ["O", "O", "O", "O", "O", "O", "O", "O", "O", "O", "O", "O", "O", "O", "O", "O", "O", "O", "O", "O", "O", "O", "O", "O", "O", "O", "O", "O", "O", "O", "O", "O", "O", "Zr", "Zr", "Zr", "Ge", "Ge", "Ge", "Ge", "Ge", "Zr", "Zr", "Zr", "Ba", "Ba", "Ba", "Ba", "Ba", "Ba", "Ba", "Ba", "Ba", "Ba", "Ba", "O", "O", "O", "O", "O", "O", "O", "O", "O", "O", "O", "O", "O", "O", "O", "O", "O", "O", "O", "O", "O", "O", "O", "O", "O", "O", "O", "O", "O", "O", "O", "O", "O", "O", "O", "O", "O", "O", "O", "Sn", "Sn", "Sn", "Sn", "Sn", "Sn", "Sn", "Sn", "Sn", "Sn", "Sn", "Sn", "Sn", "Pb", "Pb", "Pb", "Pb", "Pb", "Pb", "Pb", "Pb", "Pb", "Pb", "Pb", "Pb", "Pb"], "cell": [[5.759, 0.0, 0.0], [0.0, 5.759, 0.0], [-0.00025, 0.0, 48.526536]], "positions": [[1.473025, 1.44298, 48.393187], [1.498643, 1.498724, 8.044022], [1.492829, 1.499654, 16.077178], [4.260183, 1.498721, 8.044065], [4.256154, 1.498693, 16.089259], [1.445632, 4.309463, 48.393306], [1.498635, 4.260279, 8.044012], [1.493992, 4.261088, 16.074717], [4.260175, 4.260276, 8.044055], [4.256611, 4.260612, 16.087138], [0.059021, 0.006509, 2.122727], [5.758909, 6e-06, 10.14562], [5.777568, -0.006531, 18.179584], [2.801255, 2.887269, 2.020785], [2.879363, 2.879506, 9.964475], [2.855989, 2.882797, 17.988775], [1.380553, 1.384121, 4.072324], [1.380638, 1.380779, 12.066084], [1.365004, 1.368056, 20.125162], [4.381107, 1.384866, 4.02804], [4.378097, 1.380776, 12.066041], [4.372029, 1.378536, 20.049461], [1.381236, 4.386349, 4.072753], [1.38063, 4.378224, 12.066074], [1.354626, 4.375214, 20.135612], [4.381956, 4.384052, 4.027926], [4.37809, 4.378221, 12.06603], [4.357559, 4.387279, 20.064084], [5.745323, 5.762359, 5.957508], [5.758818, 5.758994, 13.986494], [2.88568, 2.881308, 6.154227], [2.879364, 2.879494, 14.16764], [2.984564, 2.786168, 22.1316], [-0.00624, 0.018642, -0.01462], [5.758909, 0.0, 8.044038], [5.757487, -0.001032, 16.080222], [2.879409, 2.8795, 8.044038], [2.873184, 2.880195, 16.07627], [5.769769, 0.004866, 4.037984], [5.758864, 0.0, 12.066057], [5.75553, 0.006878, 20.096632], [2.873094, 2.883922, 4.068794], [2.879364, 2.8795, 12.066057], [2.876386, 2.894503, 20.080365], [2.887204, 5.766221, 2.050862], [2.87939, 5.758997, 10.055056], [2.872391, 5.763723, 18.090271], [5.756377, 2.89059, 2.052886], [5.758883, 2.879497, 10.055039], [5.751078, 2.878266, 18.077174], [2.882053, 0.002945, 6.051078], [2.879338, 3e-06, 14.077058], [5.756597, 2.881603, 6.051165], [5.758844, 2.879503, 14.077076], [5.776328, 2.89855, 22.087071], [1.267897, 1.604627, 24.095768], [1.299975, 1.57681, 31.98371], [1.307419, 1.567188, 40.105901], [4.14272, 1.222804, 24.24927], [4.179475, 1.30269, 32.570368], [4.18286, 1.304041, 40.671843], [4.323886, 1.467935, 0.086578], [1.652865, 4.503468, 23.941207], [1.579025, 4.45631, 31.98371], [1.572769, 4.447613, 40.105043], [4.521478, 4.122591, 24.294765], [4.458525, 4.18219, 32.570368], [4.458962, 4.181056, 40.672079], [4.309671, 4.321934, 0.079311], [0.318934, -0.177379, 26.18791], [0.369572, 0.029134, 34.308226], [0.35756, 0.03089, 42.401253], [2.598755, 3.036634, 26.198425], [2.509428, 2.908634, 34.308226], [2.523478, 2.908541, 42.399228], [1.273277, 1.611657, 28.429538], [1.299975, 1.57681, 36.632742], [1.214653, 1.657257, 44.655503], [4.143851, 1.26011, 27.953323], [4.179475, 1.30269, 36.046085], [4.081374, 1.194888, 44.215738], [1.618252, 4.486857, 28.485656], [1.579025, 4.45631, 36.632742], [1.68005, 4.543513, 44.651283], [4.517307, 4.129905, 28.007742], [4.458525, 4.18219, 36.046085], [4.563794, 4.067019, 44.227127], [5.555665, 5.771516, 22.037199], [5.402162, 5.717295, 30.249973], [5.388928, 5.729866, 38.3706], [5.47767, 5.691748, 46.422288], [3.246907, 2.850021, 30.255511], [3.249072, 2.850366, 38.3706], [3.206348, 2.783284, 46.422047], [5.797055, -0.005923, 24.132884], [5.75875, 0.0, 32.27704], [5.750236, -0.003495, 40.380415], [2.877931, 2.858824, 24.172448], [2.87925, 2.8795, 32.27704], [2.887976, 2.876979, 40.380236], [2.887672, 2.896105, -0.051354], [5.747982, 0.015186, 28.219131], [5.75875, 0.0, 36.339414], [5.7756, -0.003162, 44.417274], [2.9019, 2.86907, 28.231339], [2.87925, 2.8795, 36.339414], [2.862665, 2.878073, 44.415281], [2.845816, 5.627255, 26.136597], [2.92909, 5.68951, 34.308226], [2.893541, 5.67778, 42.402273], [5.764366, 2.947604, 26.194979], [5.70891, 2.81001, 34.308226], [5.73923, 2.792424, 42.399575], [3.019912, 0.083122, 22.05832], [2.840479, 0.062377, 30.24053], [2.82941, 0.06949, 38.3706], [2.923068, 0.13308, 46.450567], [0.039713, 2.978004, 30.233412], [0.04959, 2.94899, 38.3706], [-0.05528, 3.003337, 46.453717]]}}, "run_times": ["r²SCAN relaxation of a strained layer in the DFT code, 4 runs (20 atoms): 49 to 63 s each on 16 vCPUs (AMD EPYC, Intel Xeon).", "r²SCAN bands and permittivity of a strained layer in the DFT code (20 atoms): 135 s on 16 vCPUs (AMD EPYC).", "r²SCAN, HSE06, dielectric-dependent hybrid and spin–orbit levels of a strained layer in the DFT code, 2 runs (20 atoms): 162 to 170 s each on 16 vCPUs (AMD EPYC).", "r²SCAN bands and permittivity of a strained layer in the DFT code (20 atoms): 361 s on 16 vCPUs (AMD EPYC).", "r²SCAN relaxation of the superlattice (120 atoms): 317 s on 16 vCPUs (Intel Xeon)."]}